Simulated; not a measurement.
{"formula": "Zr2Ni", "space_group": "I4/mcm", "property": "the elastic constants, and the bulk, shear and Young's moduli", "method": {"name": "small strains, starting from the crystal as relaxed in LAK", "program": "VASP 6.6.1", "run_in": "LAK", "as_run": ["VASP strained the relaxed crystal, in LAK."], "in_general": "The cell is strained slightly along each independent direction, its atoms are relaxed, and the elastic constants are read from the stresses, in the ground state's own method and magnetic order. The moduli are Hill's means for a dense polycrystal at 0 K. They say how a perfect crystal gives at first, and nothing of when it yields or breaks. Our DFT code, VASP or ABINIT gives the forces and stresses, and our own scripts fit the constants to them. Outside our DFT code they also relax the atoms, and they correct VASP's stress for its cutoff."}, "notes": ["VASP strained the relaxed crystal, in LAK."], "caution": "Some of these results are doubtful; see the notes after them.", "values": {"bulk_modulus_in_GPa": 112, "shear_modulus_in_GPa": 16, "Young's_modulus_in_GPa": 46}, "structure": {"cell": {"a": 6.571, "c": 5.395}, "sites": [["Zr", "8h", 0.1656, 0.6656, 0], ["Ni", "4a", 0, 0, 0.25]], "relaxed_in": "LAK", "starting_structure": "a measured one from the Crystallography Open Database"}, "notes_on_the_results": {"notes": ["Elastic constants in GPa (atoms relaxed under strains of about 2%, x along a and y in the plane of a and b): C₁₁ = 147, C₁₂ = 135, C₁₃ = 76.9, C₃₃ = 150, C₄₄ = 21.0, C₆₆ = 7.9.", "A polycrystal, by Hill's mean: bulk modulus 112 GPa, shear modulus 16.2 GPa, Young's modulus 46.2 GPa, Poisson's ratio 0.43. The crystal is so anisotropic that the mean is only a rough guide, since Reuss's and Voigt's bounds put the shear modulus between 12.0 and 20.3 GPa."]}, "run_times": {"this_calculation": ["The learned potential PET-OMat, finite-difference Hessian to precondition DFT's relaxation, 4 runs (6 atoms): 11 to 18 s each on 4 vCPUs (Intel Xeon), summing to 57 s.", "VASP, LAK relaxation in a fixed cell for the elastic constants, 4 runs (6 atoms, 13×13×13 k-mesh): from 9.3 min (3 steps) to 28 min (5 steps) on 32 vCPUs, summing to 75 min.", "Together these used 40 vCPU-hours."]}}